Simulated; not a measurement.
{"title": "Selective deposition: a molecule's loss from a full layer of Et₂S [diethyl sulfide] on bare Mo(110), by heat", "notation": "A star marks what is bound to the surface. Where an atom or a bond is called the face's, it may be the layer's.", "scope": "Only a few sorts of loss were searched, and “the by-product” is whatever leaves the layer. The molecule's going back as it came isn't among them. What a scission leaves on the metal wasn't followed further. No other isomer of what leaves was searched.", "series": [{"series": "Selective deposition: a molecule's loss from a layer of Et₂S [diethyl sulfide] on each surface, by heat", "what_changes": "the surface"}, {"series": "Selective deposition: a molecule's loss from a layer of each inhibitor on bare Mo(110), by heat", "what_changes": "the inhibitor"}], "method": {"slab": "The slab was cut from the bulk crystal, with 4 atomic layers. The lowest 2 are held at the bulk's places. Its pattern was then repeated in a wider cell. It carries a layer of C₂H₅S and C₂H₅ from Et₂S, held by S–Mo bonds (Et₂S → C₂H₅S* + C₂H₅*), with 4 in the cell, or 2.6 per nm². Learned potentials proposed that packing, and it's full by our own criterion. For each sort of loss up to three molecules were tried, from the half that the potential finds better held (or the nearest pairs, for a disulfide), and the easiest is given. A weaker one may go sooner, and the last ones later. For this record DFT relaxed all but the 44 held atoms of the slab's 148 (Mo₈₈C₁₆H₄₀S₄), in a periodic cell of 12.96 by 13.34 Å at 117° (1.54 nm²) that is 27.5 Å high.", "dft": "Plane-wave PAW DFT, with a cutoff of 510 eV (around which the plane waves fade out), a 2×2 mesh of k-points shifted from Γ by 0.5 and 0.5 of a step, Gaussian smearing of 0.2 eV and a dipole correction. Each gas is one molecule in a box, at the same cutoff. Structures were converged on r²SCAN+rVV10's own forces, to 0.03 eV/Å unless a doubt says otherwise, by our optimiser, in which a learned potential only chooses the next point. Each energy is then a single point with a search for lower electronic states, magnetic ones included. The values in optB88-vdW, rev-vdW-DF2 and RPBE are such single points on r²SCAN+rVV10's structures, and not those methods' own minima or saddles. RPBE has no dispersion term, so can put a state that dispersion binds, as it does a large adsorbed molecule, far too high.", "search_for_reactions": "The sorts of reaction were chosen by rule, from the molecule's groups and the face's sites. Each was searched with the potential PET-MAD (PET-MAD-S 1.6, learned from r²SCAN without spin), with D3(BJ) added, from many conformers at a few sites of each kind, by climbing from half-made bonds and by driving them. DFT followed the likeliest paths of the likeliest sorts, going by their tops and by how firmly their products are held. A product is its own path's, where one was joined, and a lower one may lie at another site. A saddle has a negative curvature in DFT, and was followed down on both sides. No barrier was searched for between the layer and a path's own start. A lower path, or another reaction altogether, may exist.", "warnings": "The optimiser's points go through the program's interface for dynamics, which can warn of a trajectory's energy whenever the search jumps to an unrelated structure. A real change of electronic state at a given structure shows against its single point, and is then listed as a doubt.", "states": "All of these are r²SCAN+rVV10's, unless a key names another method. An atom's number is its place in the cell, and a bonded neighbour is any atom within about 1.3 times the sum of the covalent radii, which at a saddle can be a mere contact. Energies count from the surface before the step, with any arriving gas far away. An imaginary wavenumber is from DFT's curvature along a direction that the optimiser's model gave, so its size is a lower limit. The dipole is the whole cell's, and is positive where its positive end is on top. Lists of vibrations hold the other atoms still, and so can give a smaller imaginary one. Positions are those of the molecule and the atoms that hold it, with the vacuum along +z."}, "known_errors": ["This method's transition states missed our check against measurements: r²SCAN+rVV10 put 18 of 19, mostly of small molecules on silicon and metals, lower against the gas than experiments do, and was off by 0.38 eV on average (76% of their mean size, or 3.7 decades in a rate at 250 °C), and rev-vdW-DF2 by 0.30 eV (59%). A second check judged r²SCAN+rVV10's mean errors by pass marks that we fixed beforehand. Its measurements are mostly of small molecules, and its desorptions mostly of weakly bound ones, near 200 K. The 55 free-energy barriers to desorption from metals were 22% off, mostly too high, which passes, but is no better than guessing one value for all (rev-vdW-DF2 was 30% off, mostly too low, and misses). Without Au and Ag r²SCAN+rVV10's error is 32%, which would miss. The 31 on bare oxides and graphite were 18% off, which passes (rev-vdW-DF2 was 29% off, and misses). The 20 prefactors of desorption were 1.5 decades off, mostly too high, which only just passes, but is no better than guessing one value for all. The 16 free-energy barriers to a first reaction on metals were 26% off, mostly too low, which misses (rev-vdW-DF2 was 26% off, mostly too low, and misses). The 14 free-energy barriers to a layer's decomposition on metals were 51% off, mostly too high, which misses, and is no better than guessing one value for all (rev-vdW-DF2 was 50% off, and misses). The worst was four times too high, in a perfect layer that left its fragments no free site, and 3 more layers gave no value. The 10 chances that a precursor reacts at a collision were 4.2 decades off, too high in 8, which misses, and is no better than guessing one value for all (rev-vdW-DF2 was 4.0 decades off, too high in 8, and misses). About half of those references are our estimates from the dose that saturates a face, whereas the calculation is for its best site. The 12 chances that H₂ or CH₄ reacts at a collision with a metal were 1.6 decades off, too high in 12, which passes (rev-vdW-DF2 was 1.0 decades off, too high in 10, and passes). The 43 full layers' densities were 27% off, which misses. On metals the outcome was right for 42 of 43 molecules that react on heating, and 18 of 27 that leave whole, which misses. Another 5 of its slowest cases hadn't ended. No rate was checked for a precursor of Mo, Ru or Hf, on a native oxide, or for any precursor on a layer.", "Outside the rates, energies are electronic ones, extrapolated to no smearing, with no zero-point, thermal or entropy terms and no spin–orbit coupling. They hold for this slab and coverage, and the slab's size wasn't varied for this case.", "The layer is one small, perfect patch, and its neighbours' rearranging adds noise to every energy. A molecule beside a gap, a step or an earlier loss may go much sooner. One that has made further bonds to the face or to its neighbours, which this layer leaves out, may go much later.", "These are calculated steps on ideal slabs, and no forecast of whether or where a film grows, even where the methods agree. A rule that we built on such steps called 22 of 50 published cases of selective deposition rightly (44%), where always saying “no selectivity” gets 25."], "doubts": ["Some of these results are doubtful; see the notes after them."], "reactions": [{"sort": "S–C scission", "equation": "C₂H₅S* → C₂H₅* + S*", "reacting_bonds": {"where_the_path's_search_began": "with the C brought to a Mo atom bonded to ten Mo and one S, for the first molecule that was tried", "bonds_to_break": ["S121–C120"], "pairs_that_the_search_drew_together": ["C120–Mo67"]}, "outcome": "One saddle was found on the path.", "doubts": ["Some of these results are doubtful; see the notes after them."], "reference": "Its energies count from another form of the surface, 0.04 eV below the prepared one in r²SCAN+rVV10.", "values": [{"quantity": "energy of the highest saddle, from the surface before it", "eV": {"r²SCAN+rVV10": 0.53, "optB88-vdW": 0.41, "rev-vdW-DF2": 0.49, "RPBE": 0.68}, "agreement": "The slab's 3 methods with dispersion agree on the sign, and span 0.12 eV, or 23% of r²SCAN+rVV10's value. RPBE, without dispersion, has the same sign as r²SCAN+rVV10."}, {"quantity": "reaction energy with all the products on the surface, from the surface before it", "eV": {"r²SCAN+rVV10": -0.54, "optB88-vdW": -0.58, "rev-vdW-DF2": -0.44, "RPBE": -0.14}, "agreement": "The slab's 3 methods with dispersion agree on the sign, and span 0.14 eV, or 26% of r²SCAN+rVV10's value. RPBE, without dispersion, has the same sign as r²SCAN+rVV10."}], "states": [{"state": "the path's start", "is": "a minimum", "energy_eV": 0.0, "lengths_Å": {"S121–C120": 1.86, "C120–Mo67": 3.79}, "other_bonds_since_the_reactants": "Mo83–H129 formed, and Mo78–H130, Mo82–C127, Mo83–C128 and Mo83–H131 parted"}, {"state": "the saddle", "is": "a saddle", "energy_eV": 0.53, "lengths_Å": {"S121–C120": 2.26, "C120–Mo67": 2.54}, "imaginary_wavenumber_per_cm": 380, "bonded_neighbours_Å": {"Mo67": "S121 2.52, C120 2.54, 10 Mo at 2.69 to 3.23", "C120": "H125 1.08, H126 1.11, C119 1.50, S121 2.26, Mo67 2.54", "S121": "C120 2.26, Mo70 2.39, Mo75 2.40, Mo67 2.52"}, "bader_charges_e": {"Mo67": 0.29, "C120": -0.2, "S121": -0.77}, "work_function_eV": 2.91, "dipole_e_Å": 1.64, "other_bonds_since_the_reactants": "Mo83–H129 formed, and Mo78–H130, Mo82–C127, Mo83–C128 and Mo83–H131 parted"}, {"state": "the path's end", "is": "a minimum", "energy_eV": -0.54, "lengths_Å": {"S121–C120": 3.2, "C120–Mo67": 2.29}, "bonded_neighbours_Å": {"Mo67": "C120 2.29, 10 Mo at 2.69 to 3.26, S121 2.81", "C120": "H125 1.10, H126 1.10, C119 1.53, Mo67 2.29", "S121": "Mo70 2.38, Mo75 2.41, Mo80 2.65, Mo67 2.81"}, "bader_charges_e": {"Mo67": 0.4, "C120": -0.33, "S121": -0.94}, "work_function_eV": 3.05, "dipole_e_Å": 1.52, "other_bonds_since_the_reactants": "Mo80–S121 and Mo83–H129 formed, and Mo78–H130, Mo82–C127, Mo83–C128 and Mo83–H131 parted"}], "vibrations_at_its_top": {"method": "r²SCAN+rVV10, harmonic, with imaginary wavenumbers written as negative", "moving_atoms": "CH7MoS", "zero_point_energy_less_the_reactants_eV": -0.05, "wavenumbers_per_cm": [3145, 2943, 2863, 2759, 2634, 2578, 2568, 1389, 1332, 1210, 1164, 1148, 1114, 1109, 1050, 1018, 1004, 985, 968, 769, 589, 464, 339, 287, 258, 228, 168, 161, 142, -343]}, "positions_Å": {"the saddle": "Mo67 6.18 6.50 12.75; Mo70 3.43 5.93 12.58; Mo75 5.75 3.73 12.60; C119 7.09 5.67 16.14; C120 6.24 6.57 15.29; S121 4.81 5.10 14.34; H125 5.43 7.07 15.81; H126 6.84 7.35 14.76", "the path's end": "Mo67 6.17 6.46 12.81; Mo70 3.43 5.99 12.55; Mo75 5.80 3.75 12.59; Mo80 3.12 3.21 12.70; C119 7.27 5.95 15.90; C120 6.70 7.02 14.97; S121 4.49 4.79 14.32; H125 5.66 7.21 15.27; H126 7.22 7.97 15.15"}, "notes_on_the_results": {"doubts": ["By the path's start, Mo78–H130 and Mo82–C127 parted too. The energies include that."]}}, {"sort": "loss of an alkene", "equation": "C₂H₅S* → C₂H₄ + SH*", "outcome": "DFT joined no sound path from the reactants to the product. A further search near the proposed top found a saddle.", "doubts": ["Some of these results are doubtful; see the notes after them."], "reference": "Its energies count from another form of the surface, 0.04 eV below the prepared one in r²SCAN+rVV10.", "values": [{"quantity": "energy of the highest saddle, from the surface before it", "eV": {"r²SCAN+rVV10": 1.46, "optB88-vdW": 1.35, "rev-vdW-DF2": 1.35, "RPBE": 1.22}, "agreement": "The slab's 3 methods with dispersion agree on the sign, and span 0.11 eV, or 8% of r²SCAN+rVV10's value. RPBE, without dispersion, has the same sign as r²SCAN+rVV10."}], "states": [{"state": "the saddle", "lengths_Å": {"H123–S121": 1.57, "S121–C120": 3.84, "C119–H123": 1.45}, "imaginary_wavenumber_per_cm": 856, "bonded_neighbours_Å": {"C119": "H124 1.09, H122 1.09, C120 1.37", "C120": "H126 1.08, H125 1.08, C119 1.37", "S121": "H123 1.57, Mo75 2.44, Mo67 2.45, Mo70 2.47", "H123": "S121 1.57"}, "bader_charges_e": {"C119": -0.08, "C120": -0.07, "S121": -0.87, "H123": 0.14}, "work_function_eV": 2.83, "dipole_e_Å": 1.71}], "notes_on_the_results": {"doubts": ["Its saddle is that of one stage of the reaction, and wasn't joined to the reactants and the product, so a higher one may lie on the way.", "The surface after the step isn't the equation's product, since H123–S121 parted again as it relaxed."]}}], "rates": {"about": "Rates are by transition-state theory, from each named method's energies on r²SCAN+rVV10's structures, with a value for each temperature. The spread is the range of the methods' logarithms. rev-vdW-DF2 and optB88-vdW are close kin, so their agreement shows little. Gases are ideal, with their translation, rigid rotation, symmetry number and spin. Calculated vibrations are r²SCAN+rVV10's harmonic ones, of the whole molecule and of the surface's light atoms that it engages. A small imaginary one counts as real, and any under 50 cm⁻¹ is raised to that. Estimated vibrations come from a rule of ours, which turns a gas's rigid motions into soft vibrations and is fitted to calculated ones, so their prefactors are only typical ones. On 919 calculated states, most of them outside that fit, it misses the free energy's thermal part by 12% on average (about 13-fold in a rate at 280 °C), and by far more with bulky ligands, so it's shifted to match a like calculated state where there is one. Every site is taken to cover 0.2 nm², to match the calculated one, to ignore its neighbours and to trap each molecule that strikes it while it's empty. Desorption follows from that by detailed balance. “At once” marks a constant over kT/h, about 10¹³ s⁻¹, where this theory fails and no spread is given. A reaction's rate is how fast an unreacted site is converted for good, if that were its only reaction. A product can fall back until its by-product leaves, or until a further step uses it up, which is assumed to take a second. Only the time that a site spends unreacted is counted, so a rate can exceed that step's. A layer's group that leaves as a molecule counts as lost only once it's in the gas. Tunnelling, other conformers and a weakly bound molecule's free gliding are left out, so the spread isn't the whole error. These are single steps on an ideal face, and not rates of growth.", "celsius": [150, 250, 350, 450], "reactions": [{"equation": "C₂H₅S* → C₂H₅* + S*", "note": "By r²SCAN+rVV10 at 250 °C its product mostly falls back, so its rate rests on the assumed further step, and would be higher if that is quicker, as when its parts move apart on the metal or one of them desorbs.", "vibrations": "calculated and estimated", "over_its_transition_state": {"log10_prefactor_per_second_at_250_C": 13.4, "arrhenius_activation_energy_eV_at_250_C": {"r²SCAN+rVV10": 0.52, "rev-vdW-DF2": 0.48, "optB88-vdW": 0.4}, "log10_rate_constant_per_second": {"r²SCAN+rVV10": [7.3, 8.4, 9.3, 9.8], "rev-vdW-DF2": [7.7, 8.8, 9.6, 10.1], "optB88-vdW": [8.7, 9.6, 10.2, 10.7], "spread": [1.4, 1.2, 0.9, 0.9]}}, "log10_reverse_rate_constant_per_second": {"r²SCAN+rVV10": [0.2, 2.7, 4.4, 5.7], "rev-vdW-DF2": [1.8, 4.0, 5.6, 6.7], "optB88-vdW": [1.2, 3.5, 5.1, 6.3], "spread": [1.6, 1.3, 1.2, 1.0]}, "log10_rate_of_first_reaching_its_product_per_site_per_second": {"r²SCAN+rVV10": [7.3, 8.4, 9.3, 9.8], "rev-vdW-DF2": [7.7, 8.8, 9.6, 10.1], "optB88-vdW": [8.7, 9.6, 10.2, 10.7], "spread": [1.4, 1.2, 0.9, 0.9]}, "log10_rate_per_site_per_second_if_it_were_the_only_reaction": {"r²SCAN+rVV10": [6.9, 5.7, 4.8, 4.1], "rev-vdW-DF2": [5.9, 4.8, 4.0, 3.4], "optB88-vdW": [7.5, 6.1, 5.1, 4.4], "spread": [1.6, 1.3, 1.1, 1.0]}}, {"equation": "C₂H₅S* → C₂H₄ + SH*", "note": "Its final products' energy isn't known, so it has no rate."}]}, "notes_on_the_results": {"doubts": ["The layer is crowded, in that its weakest molecule gains 0.8 eV less than a lone one in r²SCAN+rVV10. Any one molecule's loss can relieve that, so a fast loss may only thin the layer.", "In C₂H₅S* → C₂H₅* + S* nothing was followed to the gas. Its products lie where the path ended, which may be far above their lowest places. So the molecule may decompose nearly as fast as it crosses that top."]}, "run_times": ["r²SCAN+rVV10 relaxation, with the learned potential PET-MAD choosing the steps, 4 runs (142 to 148 atoms): 256 to 1,118 s each on 16 vCPUs (AMD EPYC, Intel Xeon).", "r²SCAN+rVV10 single point, with a search for lower electronic states, 8 runs (142 to 148 atoms): 944 to 4,191 s each on 16 vCPUs (AMD EPYC, Intel Xeon).", "search for the step's paths with the learned potential PET-MAD and D3(BJ), 2 runs (148 atoms): 656 to 3,625 s each on 32 vCPUs (AMD EPYC, Intel Xeon).", "r²SCAN+rVV10 search for saddles and their ends in the DFT code, with the learned potential PET-MAD choosing the steps, 2 runs (148 atoms): 3,260 to 12,844 s each on 16 vCPUs (AMD EPYC).", "rev-vdW-DF2 single point, with a search for lower electronic states, 4 runs (142 to 148 atoms): 477 to 1,670 s each on 16 vCPUs (AMD EPYC, Intel Xeon).", "optB88-vdW single point, with a search for lower electronic states, 4 runs (142 to 148 atoms): 612 to 1,540 s each on 16 vCPUs (AMD EPYC, Intel Xeon).", "RPBE single point, with a search for lower electronic states, 4 runs (142 to 148 atoms): 448 to 2,101 s each on 16 vCPUs (AMD EPYC, Intel Xeon).", "rev-vdW-DF2 single points on 2 structures in the DFT code, with a search for lower electronic states (148 atoms): 1,363 s on 16 vCPUs (Intel Xeon).", "optB88-vdW single points on 2 structures in the DFT code, with a search for lower electronic states (148 atoms): 1,231 s on 16 vCPUs (Intel Xeon).", "RPBE single points on 2 structures in the DFT code, with a search for lower electronic states (148 atoms): 1,004 s on 16 vCPUs (AMD EPYC).", "search for the lowest product with the learned potential PET-MAD and D3(BJ) (148 atoms): 498 s on 32 vCPUs (Intel Xeon).", "r²SCAN+rVV10 relaxation of a molecule in the DFT code, with the learned potential PET-MAD choosing the steps (6 atoms): 12 s on 8 vCPUs (AMD EPYC).", "r²SCAN+rVV10 single point of a molecule in the DFT code, with a search for lower electronic states (6 atoms): 20 s on 8 vCPUs (AMD EPYC).", "r²SCAN+rVV10 search near a path's top in the DFT code, with the learned potential PET-MAD choosing the steps (148 atoms): 2,458 s on 16 vCPUs (AMD EPYC).", "rev-vdW-DF2 single point of a molecule in the DFT code, with a search for lower electronic states (6 atoms): 79 s on 8 vCPUs (Intel Xeon).", "optB88-vdW single point of a molecule in the DFT code, with a search for lower electronic states (6 atoms): 65 s on 8 vCPUs (Intel Xeon).", "RPBE single point of a molecule in the DFT code, with a search for lower electronic states (6 atoms): 42 s on 8 vCPUs (Intel Xeon).", "r²SCAN+rVV10 force constants by finite differences in the DFT code, 4 runs (148 atoms): 1,398 to 3,101 s each on 16 vCPUs (AMD EPYC)."]}